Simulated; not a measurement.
{"formula": "La4As2O4S5", "space_group": "P1", "property": "electric field gradients and quadrupole couplings", "method": {"name": "r²SCAN", "program": "dft", "known_error": "In our tests on 74 crystals, 83 quadrupole couplings of various elements lay typically 10% from the measured ones, and within 25% four times in five, though small ones can be far off."}, "notes": ["The gradients are for atoms at rest. Vzz is the tensor's principal value of largest size. A coupling is the size of eQVzz/h, for the isotope's tabulated quadrupole moment Q (Stone, IAEA, INDC(NDS)-0833, 2021). A site's number counts its element's sites in the structure's order.", "The remaining notes are on the crystal's structure and ground state.", "The gap in r²SCAN is typically 20 to 30% too narrow, by our tests."], "caution": "Some of these results are doubtful; see the notes after them.", "structure": {"cell": {"a": 4.19, "b": 8.306, "c": 9.572, "alpha": 100.17, "beta": 104.66, "gamma": 92.24}, "sites": [["La", "1a", 0, 0, 0], ["La", "1a", 0.0089, 0.4961, 0.9889], ["La", "1a", 0.3453, 0.1878, 0.7309], ["La", "1a", 0.3503, 0.6951, 0.7333], ["As", "1a", 0.6344, 0.9479, 0.3474], ["As", "1a", 0.9014, 0.3907, 0.369], ["O", "1a", 0.4285, 0.4695, 0.8575], ["O", "1a", 0.4327, 0.9724, 0.8719], ["O", "1a", 0.926, 0.2172, 0.8624], ["O", "1a", 0.9342, 0.7253, 0.8667], ["S", "1a", 0.086, 0.1383, 0.3808], ["S", "1a", 0.5248, 0.2996, 0.1539], ["S", "1a", 0.7236, 0.7532, 0.1745], ["S", "1a", 0.7192, 0.423, 0.5729], ["S", "1a", 0.781, 0.8895, 0.5735]], "relaxed_in": "r²SCAN", "starting_structure": "a calculated one from the Materials Project"}, "values": {"sites": {"La1": {"Vzz_1e21_V_per_m2": -10.5, "asymmetry": 0.87, "isotope": "139La", "quadrupole_coupling_size_MHz": 52.2, "highest_NQR_line_MHz": 10.3}, "La2": {"Vzz_1e21_V_per_m2": -12.4, "asymmetry": 0.94, "isotope": "139La", "quadrupole_coupling_size_MHz": 61.9, "highest_NQR_line_MHz": 12.0}, "La3": {"Vzz_1e21_V_per_m2": 5.36, "asymmetry": 0.96, "isotope": "139La", "quadrupole_coupling_size_MHz": 26.7, "highest_NQR_line_MHz": 5.15}, "La4": {"Vzz_1e21_V_per_m2": 12.7, "asymmetry": 0.33, "isotope": "139La", "quadrupole_coupling_size_MHz": 63.2, "highest_NQR_line_MHz": 13.4}, "As1": {"Vzz_1e21_V_per_m2": -15.9, "asymmetry": 0.48, "Vzz_axis": "at 67° to its shortest bond (to S)", "isotope": "75As", "quadrupole_coupling_size_MHz": 120, "highest_NQR_line_MHz": 62.2}, "As2": {"Vzz_1e21_V_per_m2": -19.2, "asymmetry": 0.33, "Vzz_axis": "at 64° to its shortest bond (to S)", "isotope": "75As", "quadrupole_coupling_size_MHz": 145, "highest_NQR_line_MHz": 73.6}, "O1": {"Vzz_1e21_V_per_m2": 0.64, "asymmetry": 0.83, "isotope": "17O", "quadrupole_coupling_size_MHz": 0.395, "highest_NQR_line_MHz": 0.107}, "O2": {"Vzz_1e21_V_per_m2": -0.71, "asymmetry": 0.43, "isotope": "17O", "quadrupole_coupling_size_MHz": 0.44, "highest_NQR_line_MHz": 0.128}, "O3": {"Vzz_1e21_V_per_m2": -0.48, "asymmetry": 0.64, "isotope": "17O", "quadrupole_coupling_size_MHz": 0.297, "highest_NQR_line_MHz": 0.083}, "O4": {"Vzz_1e21_V_per_m2": -0.81, "asymmetry": 0.64, "isotope": "17O", "quadrupole_coupling_size_MHz": 0.501, "highest_NQR_line_MHz": 0.141}, "S1": {"Vzz_1e21_V_per_m2": -16.1, "asymmetry": 0.73, "isotope": "33S", "quadrupole_coupling_size_MHz": 27.0, "highest_NQR_line_MHz": 14.6}, "S2": {"Vzz_1e21_V_per_m2": 15.9, "asymmetry": 0.19, "isotope": "33S", "quadrupole_coupling_size_MHz": 26.7, "highest_NQR_line_MHz": 13.4}, "S3": {"Vzz_1e21_V_per_m2": 13.9, "asymmetry": 0.04, "isotope": "33S", "quadrupole_coupling_size_MHz": 23.3, "highest_NQR_line_MHz": 11.6}, "S4": {"Vzz_1e21_V_per_m2": 15.9, "asymmetry": 0.22, "isotope": "33S", "quadrupole_coupling_size_MHz": 26.6, "highest_NQR_line_MHz": 13.4}, "S5": {"Vzz_1e21_V_per_m2": 15.7, "asymmetry": 0.07, "isotope": "33S", "quadrupole_coupling_size_MHz": 26.3, "highest_NQR_line_MHz": 13.1}}}, "ground_state": {"method": "r²SCAN", "program": "dft", "energy_above_hull_meV_per_atom": 47, "magnetic_order": "none"}, "notes_on_the_results": {"notes": ["By Löwdin's projections, As1's p orbital along the axis of Vzz holds 1.10 electrons, and the two across it 0.83 each on average; As2's p orbital along the axis of Vzz holds 1.17 electrons, and the two across it 0.81 each on average. These counts move charge from anions to cations, so they compare only between sites with like neighbours, and to about 0.03 electron. In our tests such counts followed large changes of a gradient, but not always those of about 10%.", "Where the asymmetry is near 1, Vzz's sign and axis say little.", "The remaining notes are on the crystal's structure and ground state.", "The crystal's relaxation moved far from the starting structure."]}, "run_times": {"this_property": ["r²SCAN single point with electric field gradients (15 atoms, 144 k-points): 21 s on 16 vCPUs (AMD EPYC).", "r²SCAN single point (15 atoms, 144 k-points): 29 s on 16 vCPUs (AMD EPYC).", "Together these used 13 vCPU-minutes."]}}